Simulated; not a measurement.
{"formula": "NbVPt2", "space_group": "Cmmm", "property": "orbital make-up of the electronic states", "method": {"name": "r²SCAN, with Löwdin's projections of the states", "program": "our DFT code", "known_error": "In our tests on 61 crystals, our DFT code and VASP agreed within 0.05 eV on a centre and 1 point on a share nine times in ten, but another choice of orbitals often changes a share by 10 to 60% of itself, and typically moves a centre by 0.1 eV, or by 0.3 for an early metal's d and 0.7 for a metal's p."}, "notes": ["Our DFT code projects the states on free atoms' orbitals, made orthogonal by Löwdin's method, and our own script averages over energy, so counts and shares are approximate.", "A shell's centre is the mean energy of the middle 80% of its filled states, over all its element's atoms, and its marks are the means around their 10% and 90% points. Its count includes its share of the bonds, so a formally empty shell has one too.", "Energies are from the Fermi level, and states are counted down to −12 eV, or −17 for Nb 4d and V 3d. A shell may have gaps between its marks, so its centre is a mean and needn't be a level. Weight in a distant band can pull a mark far out, and the centre too.", "Densities of states are of both spins, and are converged to about 5%, except beside narrow peaks and in dips. Those at the Fermi level are averaged over about 0.1 eV, so beside a steep edge they take in its tail.", "The rest of the states lies in shells that aren't named, such as most elements' outer s, or in no orbital, as between the atoms. Most metals' empty p shells aren't projected on, so their neighbours' counts and shares take in part of that weight.", "These states are calculated without spin–orbit coupling, which would split Pt 5d.", "The remaining notes are on the crystal's structure and ground state.", "r²SCAN can give a metal moments that are too large, or that the real one lacks, and can choose the wrong order."], "values": {"filled_shells": {"Nb 4d": {"electrons_per_atom": 4.3, "centre_eV": -2.81, "lower_mark_eV": -6.0, "upper_mark_eV": -0.5}, "V 3d": {"electrons_per_atom": 3.8, "centre_eV": -1.7, "lower_mark_eV": -5.0, "upper_mark_eV": -0.3}, "Pt 5d": {"electrons_per_atom": 8.8, "centre_eV": -4.23, "lower_mark_eV": -6.0, "upper_mark_eV": -2.1}}, "states_at_the_fermi_level_per_eV_per_atom": 0.61, "mean_states_per_eV_per_atom_in_ranges_from_the_fermi_level": {"−1.5 to 0 eV": 0.88, "−0.3 to 0 eV": 0.72, "0 to 0.3 eV": 0.53, "0 to 1.5 eV": 0.83}, "shares_at_the_fermi_level_percent": {"V 3d": 38, "Nb 4d": 33, "Pt 5d": 17, "the rest": 12}, "states_at_the_fermi_level_per_eV_per_atom_of_its_element": {"Nb 4d": 0.81, "V 3d": 0.93, "Pt 5d": 0.21}}, "structure": {"cell": {"a": 5.551, "b": 8.028, "c": 2.755}, "sites": [["Nb", "2a", 0, 0, 0], ["V", "2b", 0.5, 0, 0], ["Pt", "4f", 0.25, 0.25, 0.5]], "relaxed_in": "r²SCAN", "starting_structure": "a calculated one from the Alexandria database"}, "ground_state": {"method": "r²SCAN", "program": "our DFT code", "energy_above_hull_meV_per_atom": 47, "magnetic_order": "antiferromagnetic"}, "repeats": [{"of": "the analysis of the shells", "report": ["Our own script projected VASP's r²SCAN states of our DFT code's structure on free atoms' orbitals, made orthogonal by Löwdin's method, so counts and shares are approximate.", "Filled states per atom, of the shells that this analysis covers, with their centre, and in brackets their mean energies around the 10% and the 90% mark: Nb 4d, 4.3 electrons at −2.81 eV (−6.02 to −0.50); V 3d, 3.8 electrons at −1.70 eV (−4.96 to −0.31); Pt 5d, 8.8 electrons at −4.22 eV (−6.00 to −2.06).", "Energies are from the Fermi level, and states are counted down to −12 eV, or −17 for Nb 4d and V 3d. A shell may have gaps between its marks, and a little weight in a distant band can pull either one far out."]}, {"of": "the analysis of the Fermi level", "report": ["Our own script projected VASP's r²SCAN states of our DFT code's structure on free atoms' orbitals, made orthogonal by Löwdin's method, so counts and shares are approximate.", "States at the Fermi level, per eV and per atom of each element: Nb 4d 0.789, V 3d 0.890 and Pt 5d 0.204. So the states there are 33% Nb 4d, 38% V 3d, 17% Pt 5d and 12% in other orbitals.", "All the states, of both spins, per eV and atom: 0.593 at the Fermi level. Below it they average 0.709 over 0.3 eV and 0.883 over 1.5 eV, and above it 0.535 and 0.831.", "Within 1.5 eV of the Fermi level, and averaged over about 0.1 eV, that density is highest (1.15) at the lower end of that range. It is lowest (0.52) at +0.30 eV."]}], "notes_on_the_results": {"notes": ["Within 1.5 eV of the Fermi level the density of states, per eV and atom and averaged over about 0.1 eV, is highest (1.15) at the lower end of that range. Within 1.5 eV of the Fermi level it is lowest (0.52) at +0.30 eV."]}, "run_times": {"this_property": ["Our DFT code, r²SCAN single point with density of states (8 atoms, 8×8×8 k-mesh, 15×15×15 k-mesh for the density of states, spin-polarised): 2.4 min on 16 vCPUs (Intel Xeon)."]}}